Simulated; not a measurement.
{"formula": "Ba3Pd7Cu2", "space_group": "R-3m", "property": "Bader charges", "method": {"name": "r²SCAN, with Bader's analysis of the density", "program": "our DFT code", "known_error": "In our tests on over 100 crystals, our DFT code's and VASP's mean charges of an element differed by 0.01 e in the median, and by about 0.3 e at most, in perchlorates, where our DFT code's match a calculation with all the electrons."}, "notes": ["Sites are numbered by element in the order of the structure's list, and are given only where an element's atoms differ by 0.05 e or more.", "A Bader charge is not an oxidation state: in a salt it's usually smaller, and in an alloy it also counts how the atoms share the space.", "Our own script averages the atoms' charges, and gives any maximum of the density on a bond between two like atoms of a non-metal or metalloid to those atoms.", "Electrons between the atoms, as in an electride, count as an atom's unless the density has a maximum there."], "structure": {"cell": {"a": 5.614, "c": 26.134}, "sites": [["Ba", "3a", 0, 0, 0], ["Ba", "6c", 0, 0, 0.1391], ["Pd", "3b", 0, 0, 0.5], ["Pd", "18h", 0.1664, 0.8336, 0.411], ["Cu", "6c", 0, 0, 0.3329]], "relaxed_in": "r²SCAN", "starting_structure": "a calculated one from the Alexandria database"}, "values": {"mean_charges_e": {"Ba": 1.21, "Pd": -0.53, "Cu": 0.06}, "charges_of_unlike_sites_e": {"Ba1": 1.27, "Ba2": 1.18}, "mean_basin_volumes_Å3": {"Ba": 23.3, "Pd": 20.1, "Cu": 13.7}}, "ground_state": {"method": "r²SCAN", "program": "our DFT code", "energy_above_hull_meV_per_atom": 0, "magnetic_order": "none"}, "run_times": {"this_property": ["Our DFT code, r²SCAN single point with Bader charges (12 atoms, 392 k-points): 29 s on 4 vCPUs (AMD EPYC)."]}}